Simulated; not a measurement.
{"formula": "KNpF6", "space_group": "P-31c", "property": "magnetic ground state among collinear orders", "method": {"name": "r²SCAN", "program": "dft", "known_error": "On compounds of Ce, Yb and the actinides in our tests, it told rightly whether a magnet has a net moment or is an antiferromagnet in 29 of 41, and gave moments to 30 of 43 that have no magnetic order."}, "notes": ["The moments are spins alone, and a site's is that within a sphere whose radius is about 0.4 of its atom's shortest bond.", "The values with spin–orbit coupling rest on a further run, with no atom moved and the spins started along c. All the others leave it out. A small change in an actinide's spin doesn't show that the coupling matters little.", "A partly filled 5f shell has several states in r²SCAN, and a calculation can end in one that is up to 0.1 eV per atom above the lowest, with another gap and another ranking of the magnetic orders.", "The moments on neptunium are the spins alone, without the orbital moment, which opposes the spin and is usually as large or larger. The real moments on neptunium, and their order, may be quite different, or they may vanish.", "r²SCAN puts the filled 5f levels of neptunium too high and the empty ones too low, so the real gap may be much wider than r²SCAN's, as it was by 1.5 to 2 eV in our tests of three dioxides.", "With spin–orbit coupling a gap in r²SCAN is usually too narrow, so it needn't be nearer the real one than the gap without."], "caution": "Some of these results are doubtful; see the notes after them.", "structure": {"cell": {"a": 5.459, "c": 12.385}, "sites": [["K", "2c", "1/3", "2/3", 0.25], ["Np", "2b", 0, 0, 0], ["F", "12i", 0.004, 0.3027, 0.1018]], "relaxed_in": "r²SCAN", "starting_structure": "a calculated one from the Alexandria database"}, "values": {"magnetic_order": "ferromagnetic", "kind_of_order_is_decided_in_this_method": false, "net_moment_μB_per_formula_unit": 2.0, "magnetisation_T": 0.15, "site_moments_μB": {"Np": 1.77}, "with_spin_orbit": {"sizes_of_spin_moments_μB": {"Np": 1.67}, "net_spin_moment_μB_per_formula_unit": 1.91}, "without_it_on_the_same_k_points": {"sizes_of_spin_moments_μB": {"Np": 1.77}, "net_spin_moment_μB_per_formula_unit": 2.0}, "list_of_orders": [{"order": "spins opposed in none of the Np–Np pairs at 5.46 Å and half at 6.19 Å", "energy_meV_per_magnetic_atom": 0.0}, {"order": "parallel spins", "energy_meV_per_magnetic_atom": 0}, {"order": "spins opposed in none of the Np–Np pairs at 5.46 Å and all at 6.19 Å", "energy_meV_per_magnetic_atom": 0.0}, {"order": "spins opposed in 2/3 of the Np–Np pairs at 5.46 Å and half at 6.19 Å", "energy_meV_per_magnetic_atom": 0.1}]}, "ground_state": {"method": "r²SCAN", "program": "dft", "energy_above_hull_meV_per_atom": 2}, "notes_on_the_results": {"notes": ["By their coarse meshes of k-points, the list's energies can be several meV off.", "The lowest orders that were compared lie within 1 meV per magnetic atom of each other, so in this method the crystal would order only below about 10 K, if at all, unless other pairs of spins couple more strongly.", "The magnetic order is undecided, since the lowest states are too close to rank with confidence. One of them has opposed spins and no net moment, and the values are for another.", "This is the lowest state found from 12 collinear starts. The list's distances and energies, per Np, are from rougher runs with fewer k-points, on the structure relaxed from parallel spins. With the full k-points, and relaxed only where that promised a gain, the best other state (spins opposed in none of the pairs at 5.46 Å and all at 6.19 Å) lies within 0.1 meV per Np of it. An order that turns over less often, as with two layers up and two down, or unevenly, as with one spin in four, lies closer to parallel spins, at 0.0 meV per Np with the full k-points, but isn't counted as the best other state. The list leaves out further states, from +0.1 up.", "A run with spin–orbit coupling can settle in several states, so it was started both afresh and from the saved density of a run without the coupling. The start from the density gives the values with the coupling, since it ended 226 meV per Np atom below the fresh start, which had a gap of 0.21 eV. These starts can't rule out a still lower state. Each run that read the density was on the DFT code, and its time includes a repeat of the run that saved it."]}}